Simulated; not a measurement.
{"formula": "SrAu2Al3", "space_group": "C2/m", "property": "Bader charges", "method": {"name": "r²SCAN, with Bader's analysis of the density", "program": "our DFT code", "known_error": "In our tests on over 100 crystals, our DFT code's and VASP's mean charges of an element differed by 0.01 e in the median, and by about 0.3 e at most, in perchlorates, where our DFT code's match a calculation with all the electrons."}, "notes": ["Sites are numbered by element in the order of the structure's list, and are given only where an element's atoms differ by 0.05 e or more.", "A Bader charge is not an oxidation state: in a salt it's usually smaller, and in an alloy it also counts how the atoms share the space.", "Our own script averages the atoms' charges, and gives any maximum of the density on a bond between two like atoms of a non-metal or metalloid to those atoms.", "Electrons between the atoms, as in an electride, count as an atom's unless the density has a maximum there.", "The values leave out spin–orbit coupling."], "values": {"mean_charges_e": {"Sr": 1.4, "Au": -2.67, "Al": 1.31}, "charges_of_unlike_sites_e": {"Au1": -2.82, "Au2": -3.02, "Au3": -2.17, "Al1": 0.95, "Al2": 1.09, "Al3": 1.61, "Al4": 1.4, "Al5": 1.32}, "mean_basin_volumes_Å3": {"Sr": 18.4, "Au": 34.7, "Al": 11.4}}, "structure": {"cell": {"a": 17.054, "b": 4.275, "c": 10.475, "beta": 106.53}, "sites": [["Sr", "2a", 0, 0, 0], ["Sr", "4i", 0.1559, 0, 0.7063], ["Au", "4i", 0.1999, 0, 0.1256], ["Au", "4i", 0.3558, 0, 0.5451], ["Au", "4i", 0.4765, 0, 0.223], ["Al", "2d", 0, 0.5, 0.5], ["Al", "4i", 0.0445, 0, 0.3632], ["Al", "4i", 0.2124, 0, 0.3849], ["Al", "4i", 0.3291, 0, 0.0324], ["Al", "4i", 0.369, 0, 0.797]], "relaxed_in": "r²SCAN", "starting_structure": "a calculated one from the Alexandria database"}, "ground_state": {"method": "r²SCAN", "program": "our DFT code", "energy_above_hull_meV_per_atom": 25, "magnetic_order": "none"}, "run_times": {"this_property": ["Our DFT code, r²SCAN single point with Bader charges (18 atoms, 288 k-points): 28 s on 16 vCPUs (AMD EPYC)."]}}